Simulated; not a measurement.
{"formula": "Pd2Si", "space_group": "I4/mmm", "property": "band gap", "method": {"name": "HSE06, without phonons or spin–orbit coupling", "program": "dft", "known_error": "In our tests HSE06 closed several narrow gaps, of up to 0.3 eV, and an optical one of 0.75 eV. A zero can also be false where the real crystal has a lower symmetry."}, "values": {"band_gap_eV": 0.0}, "measured": ["Measured on Pd2Si (P-62m): band gap 0 eV (a metal, no gap)."], "structure": {"cell": {"a": 3.948, "c": 5.893}, "sites": [["Pd", "4d", 0, 0.5, 0.25], ["Si", "2a", 0, 0, 0]], "relaxed_in": "r²SCAN", "starting_structure": "a calculated one from the Alexandria database"}, "ground_state": {"method": "r²SCAN", "program": "dft", "energy_above_hull_meV_per_atom": 61, "band_gap_eV": 0.0, "magnetic_order": "none"}, "notes_on_the_results": {"notes": ["The remaining notes are on the crystal's structure and ground state.", "The crystal lies 61 meV per atom above another structure of this formula, a measured one (COD 9017376) in space group P-62m."]}, "run_times": {"this_property": ["HSE06 single point with band energies (3 atoms, 7×7×7 k-mesh, bands at 6 k-points): 29 s on 16 vCPUs (AMD EPYC)."]}}